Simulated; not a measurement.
{"formula": "NH4CN7", "space_group": "P2_1", "property": "lattice thermal conductivity", "of": {"temperature_K": 600}, "method": {"name": "the phonons' Boltzmann equation with three-phonon, four-phonon and isotope scattering, and wave-like tunnelling between branches, on forces from r²SCAN+rVV10", "program": "The DFT code, phono3py 4.13 and FourPhonon 1.3, with our own scripts for the force constants", "known_error": "In our tests near 300 K, some in PBEsol, crystals that were too anharmonic for this method or had imaginary modes came out at 0.3 to 4 times the measured value."}, "notes": ["An element's sites are numbered in the order in which the structure lists them.", "Wavevectors q are in the reciprocal axes of the conventional cell.", "The remaining notes are on the crystal's structure and ground state.", "In a crystal of molecules, the gap in r²SCAN+rVV10 was typically 35 to 45% narrower than by G₀W₀ in our tests."], "caution": "Some of these results are doubtful; see the notes after them.", "structure": {"cell": {"a": 3.695, "b": 6.914, "c": 9.856, "beta": 100.37}, "sites": [["C", "2a", 0.0405, 0, 0.2218], ["H", "2a", 0.3569, 0.8019, 0.6493], ["H", "2a", 0.2983, 0.4374, 0.2669], ["H", "2a", 0.3387, 0.047, 0.6404], ["H", "2a", 0.3597, 0.4245, 0.4406], ["N", "2a", 0.0579, 0.8076, 0.2265], ["N", "2a", 0.0579, 0.2644, 0.6561], ["N", "2a", 0.0805, 0.5768, 0.6703], ["N", "2a", 0.1348, 0.1179, 0.1191], ["N", "2a", 0.1407, 0.4228, 0.5953], ["N", "2a", 0.2574, 0.0351, 0.0265], ["N", "2a", 0.3729, 0.9807, 0.9351], ["N", "2a", 0.4892, 0.4269, 0.3549]], "relaxed_in": "r²SCAN+rVV10", "starting_structure": "a measured one from the Crystallography Open Database"}, "values": {"conductivity_W_per_m_K": null}, "ground_state": {"method": "r²SCAN+rVV10", "program": "dft", "energy_above_hull_meV_per_atom": 311, "magnetic_order": "none"}, "notes_on_the_results": {"notes": ["The conductivity isn't settled, since the calculation gives its phonons a mean width of 52.6% of their frequencies, counting none as over 100%, which is too wide for the method, whose limit is 8%. That width may be the method's error, since the crystal has stiff bonds, with phonons up to 3516 cm⁻¹, and where such bonds swing, as in a molecular ion, this method can overstate four-phonon scattering. Without four-phonon scattering, whose calculated rates are unsure once they are so high, the mean width would be 5.7%. The fitted force constants give no imaginary phonon.", "Much of the heat would pass by tunnelling between modes, which this method overestimates in a crystal of weakly bound layers, chains or molecules. The solution itself came to 2.54 W/(m K), as a mean over directions. That and the figures below may be far off, and count as no values. In our tests, crystals that were too anharmonic mostly came out at 0.4 to 0.9 times their measured conductivities, but CuI at 4 times. The force constants were fitted to the forces in 142 randomly displaced supercells, with Born charges found by perturbation theory with r²SCAN.", "By direction, the solution came to 1.95 W/(m K) along a, 2.45 along b and 3.53 along c, and its principal values are 1.38, 2.45 and 3.78. The lowest lies 19° from the normal to b and c. The lowest isn't settled, since much of it is tunnelling between modes, which this method overestimates across weakly bound layers or chains. The middle principal value, 2.45, may be too high, since 98% of it is tunnelling between modes, which this method overestimates across weakly bound chains or molecules.", "The heat capacity is 2.84 MJ/(m³ K). In displacements as large as classical thermal motion's, the cubic forces are 19% of the harmonic ones. The strongest bonds set that figure, which says little of a loosely held atom. Over all the modes, most of which carry little heat, the phonons' widths are on average 52.6% of their frequencies, and would be 5.7% without four-phonon scattering. Four-phonon collisions make 62% of the scattering of those that carry the heat.", "Half of the heat is carried by phonons below 38 cm⁻¹, and nine tenths below 187, in a spectrum that reaches 3516 and whose widest gap runs from 2272 to 2991. Half is carried by free paths of over 1.9 nm, in modes that hold 0.30% of the heat capacity. Half is carried by phonons that are faster than 2.4 km/s, and half by those that live longer than 0.68 ps. These medians follow whichever modes still carry the heat, so more scattering can raise them.", "By frequency, in steps of 50 cm⁻¹ from zero, the shares of the heat are 69, 17, 2, 2, 4 and 1%, with 5% above 300. By branch, counted from the lowest at each wavevector, the first 6 carry 27, 32, 20, 2, 2 and 1%, and the other 72 together 15%.", "These are the 8 modes with the largest shares of the heat on this mesh of 275 wavevectors, each with its number of equivalent wavevectors, its frequency, speed and lifetime, and their joint share: branch 3 at q = (0, 0, 1/5), ×2, 38 cm⁻¹, 5.5 km/s, 1.1 ps, 6.4%; branch 2 at q = (1/11, 1/5, 0), ×4, 28 cm⁻¹, 3.0 km/s, 1.5 ps, 6.3%; branch 2 at q = (0, 0, 1/5), ×2, 16 cm⁻¹, 2.4 km/s, 4.6 ps, 4.9%; branch 2 at q = (1/11, 0, 0), ×2, 21 cm⁻¹, 2.9 km/s, 2.3 ps, 4.8%; branch 1 at q = (1/11, 0, 0), ×2, 15 cm⁻¹, 3.9 km/s, 1.2 ps, 4.6%; branch 1 at q = (0, 0, 1/5), ×2, 13 cm⁻¹, 2.4 km/s, 3.9 ps, 4.1%; branch 3 at q = (1/11, 0, 0), ×2, 28 cm⁻¹, 3.1 km/s, 1.2 ps, 3.0%; branch 1 at q = (1/11, 0, −1/5), ×2, 18 cm⁻¹, 2.4 km/s, 2.1 ps, 2.9%. The modes nearest Γ also stand for the longer waves that the mesh misses, so their shares, and those of the lowest frequencies, depend on the mesh. The four-phonon rates are sampled at random, so the lifetime and share of a mode that is scattered mostly that way can be far off.", "It would be 13% higher without four-phonon scattering, the same with one isotope of each element, and the same by relaxation times. Tunnelling between modes gives 96% of it, or 2.4 W/(m K), which is left out of the shares of the heat above. In grains of 100 nm, whose walls scatter every phonon, it is 2.53 W/(m K), or 100% as much. That includes 2.4 W/(m K) of tunnelling, which was calculated again with the walls' scattering added to the modes' widths. Of the heat in those grains, tunnelling aside, half is carried below 38 cm⁻¹ and nine tenths below 193, and the lowest three branches carry 79%. Tunnelling isn't calculated again for the mean values without four-phonon scattering and with one isotope of each element, but is held at 2.4 W/(m K).", "By the fitted force constants, the lowest optical mode at Γ is 61 cm⁻¹, moving the atoms mostly along b, with 90% of its kinetic energy on N (22% on N5 and 18% on N2); and the lowest mode of the waves that double the cell, at q = (0, 0, 1/2), is 29 cm⁻¹, moving the atoms mostly along b, with 88% of its kinetic energy on N (19% on N5 and 16% on N3). Under 40 cm⁻¹ the fit can be off by tens of cm⁻¹, and can hide a weak instability. A mode can be low because its atoms are heavy, so these shares needn't show which atom is held most loosely.", "At 600 K its phonons are strongly damped. Heat then also shifts their frequencies, which is left out, and can change the value by a third or more. The widths and the four-phonon share may be too high, and the conductivity too low, since the crystal has stiff bonds, with phonons up to 3516 cm⁻¹, and where such bonds swing, as in a molecular ion, this method can overstate four-phonon scattering. Hydrogen's zero-point motion is large, and its effect on the force constants is left out. In our test, r²SCAN gave LiH 1.5 times its measured conductivity, and NaH 3 times a pressed pellet's.", "In its harmonic spectrum, by frozen waves, a mode at Γ or on the zone's boundary is too soft, beside the calculation's noise, to be sure of its frequency or that it's real.", "The remaining notes are on the crystal's structure and ground state.", "Its volume ends 6% smaller than in the measured structure from which it began. The calculation leaves out thermal and zero-point expansion."]}, "run_times": {"this_property": ["Drawing of randomly displaced supercells: 7 s on 4 vCPUs (AMD EPYC).", "r²SCAN+rVV10 single point, 146 runs: from 4 s (104 atoms, 4 k-points) to 15 s (130 atoms, 4 k-points) on 16 vCPUs, summing to 19 min.", "r²SCAN DFPT permittivity and Born charges with their ground state (26 atoms, 36 k-points, further k-points of its own for the field's response): 9 s on 16 vCPUs (AMD EPYC).", "phono3py and FourPhonon, phonon Boltzmann transport with three-phonon scattering and randomly sampled four-phonon processes, after a fit of force constants to given forces (26 atoms, 275 three-phonon q-points): 22 min on 16 vCPUs (AMD EPYC).", "Together these used 11 vCPU-hours."]}}